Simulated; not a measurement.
{"formula": "Zr3TaSi2", "space_group": "Fmm2", "property": "orbital make-up of the electronic states", "method": {"name": "r²SCAN, with Löwdin's projections of the states", "program": "our DFT code", "known_error": "In our tests on 61 crystals, our DFT code and VASP agreed within 0.05 eV on a centre and 1 point on a share nine times in ten, but another choice of orbitals often changes a share by 10 to 60% of itself, and typically moves a centre by 0.1 eV, or by 0.3 for an early metal's d and 0.7 for a metal's p."}, "notes": ["Our DFT code projects the states on free atoms' orbitals, made orthogonal by Löwdin's method, and our own script averages over energy, so counts and shares are approximate.", "A shell's centre is the mean energy of the middle 80% of its filled states, over all its element's atoms, and its marks are the means around their 10% and 90% points. Its count includes its share of the bonds, so a formally empty shell has one too.", "Energies are from the Fermi level, and states are counted down to −17 eV. A shell may have gaps between its marks, so its centre is a mean and needn't be a level. Weight in a distant band can pull a mark far out, and the centre too.", "Densities of states are of both spins, and are converged to about 5%, except beside narrow peaks and in dips. Those at the Fermi level are averaged over about 0.1 eV, so beside a steep edge they take in its tail.", "The rest of the states lies in shells that aren't named, such as most elements' outer s, or in no orbital, as between the atoms. Most metals' empty p shells aren't projected on, so their neighbours' counts and shares take in part of that weight.", "These states are calculated without spin–orbit coupling, which would split Ta 5d."], "values": {"filled_shells": {"Zr 4d": {"electrons_per_atom": 3.2, "centre_eV": -1.89, "lower_mark_eV": -5.0, "upper_mark_eV": -0.6}, "Ta 5d": {"electrons_per_atom": 4.0, "centre_eV": -1.85, "lower_mark_eV": -4.6, "upper_mark_eV": -0.7}, "Si 3p": {"electrons_per_atom": 3.0, "centre_eV": -3.37, "lower_mark_eV": -6.6, "upper_mark_eV": -1.5}}, "states_at_the_fermi_level_per_eV_per_atom": 0.41, "mean_states_per_eV_per_atom_in_ranges_from_the_fermi_level": {"−1.5 to 0 eV": 0.83, "−0.3 to 0 eV": 0.3, "0 to 0.3 eV": 0.49, "0 to 1.5 eV": 0.65}, "shares_at_the_fermi_level_percent": {"Zr 4d": 64, "Ta 5d": 21, "Si 3p": 5, "the rest": 10}, "states_at_the_fermi_level_per_eV_per_atom_of_its_element": {"Zr 4d": 0.52, "Ta 5d": 0.51, "Si 3p": 0.061}}, "structure": {"cell": {"a": 5.24, "b": 9.051, "c": 9.288}, "sites": [["Zr", "4a", 0, 0, 0], ["Zr", "8c", 0, 0.1582, 0.3432], ["Ta", "4a", 0, 0, 0.6843], ["Si", "8b", 0.25, 0.25, 0.0957]], "relaxed_in": "r²SCAN", "starting_structure": "a calculated one from the Open Quantum Materials Database"}, "ground_state": {"method": "r²SCAN", "program": "our DFT code", "energy_above_hull_meV_per_atom": 44, "magnetic_order": "none"}, "notes_on_the_results": {"notes": ["Within 1.5 eV of the Fermi level the density of states, per eV and atom and averaged over about 0.1 eV, is highest (1.54) at −1.35 eV. It stays above half of that from −2.08 to −0.78 eV, which reaches beyond those 1.5 eV. Within 1.5 eV of the Fermi level it is lowest (0.27) at −0.15 eV."]}, "run_times": {"this_property": ["Our DFT code, r²SCAN single point with density of states (6 atoms, 9×9×9 k-mesh, 16×16×16 k-mesh for the density of states): 31 s on 16 vCPUs (AMD EPYC)."]}}